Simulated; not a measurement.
{"formula": "BaMgPd2", "space_group": "Pmmn", "property": "electric field gradients and quadrupole couplings", "method": {"name": "r²SCAN", "program": "our DFT code", "known_error": "In our tests on 74 crystals, 83 quadrupole couplings of various elements lay typically 10% from the measured ones, and within 25% four times in five, though small ones can be far off."}, "notes": ["The gradients are for atoms at rest. Vzz is the tensor's principal value of largest size. A coupling is the size of eQVzz/h, for the isotope's tabulated quadrupole moment Q (Stone, IAEA, INDC(NDS)-0833, 2021).", "The gradient at Pd is what is left of large parts that cancel. In our repeats of gradients over 0.3 × 10²¹ V/m² that passed our other checks, our DFT code's and VASP's sizes differed by over a quarter at 3 of 36 sites of Pd and 12 of 55 of Pt."], "caution": "Some of these results are doubtful; see the notes after them.", "values": {"sites": {"Ba": {"Vzz_1e21_V_per_m2": -9.51, "asymmetry": 0.62, "isotope": "137Ba", "quadrupole_coupling_size_MHz": 54.3, "highest_NQR_line_MHz": 28.8}, "Mg": {"Vzz_1e21_V_per_m2": 1.99, "asymmetry": 0.21, "Vzz_axis": "along c", "isotope": "25Mg", "quadrupole_coupling_size_MHz": 9.56, "highest_NQR_line_MHz": 2.84}, "Pd": {"Vzz_1e21_V_per_m2": 6.49, "asymmetry": 0.24, "isotope": "105Pd", "quadrupole_coupling_size_MHz": 104, "highest_NQR_line_MHz": 30.7}}}, "structure": {"origin_choice": 2, "cell": {"a": 4.528, "b": 7.228, "c": 6.165}, "sites": [["Ba", "2a", 0.25, 0.25, 0.1442], ["Mg", "2b", 0.25, 0.75, 0.3813], ["Pd", "4e", 0.25, 0.0547, 0.6281]], "relaxed_in": "r²SCAN", "starting_structure": "a calculated one from the Alexandria database"}, "ground_state": {"method": "r²SCAN", "program": "our DFT code", "energy_above_hull_meV_per_atom": 72, "magnetic_order": "none"}, "notes_on_the_results": {"notes": ["At Ba and Pd, a coarser mesh of k-points may change the gradient by up to a quarter, or by 0.04 × 10²¹ V/m² where it is small."]}, "run_times": {"this_property": ["Our DFT code, r²SCAN single point with electric field gradients, 2 runs (8 atoms): 8 s (924 k-points) and 13 s (1,872 k-points) on 16 vCPUs (AMD EPYC)."]}}